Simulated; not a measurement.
{"formula": "CrO(OH)", "space_group": "R3m", "property": "altermagnetism and spin splitting", "method": {"name": "r²SCAN+U+rVV10 (U = 1 eV on Cr)", "program": "dft", "known_error": "Its classing of a given order agreed with a second analysis for all 137 antiferromagnets in our tests, so it is as sure as the calculated order and structure."}, "notes": ["These values belong to the calculated collinear order, which may well not be the real one, and another order would have others.", "The remaining notes are on the crystal's structure and ground state.", "A real form can lie above another if it is made at high pressure or temperature. DFT can also misrank two forms, as r²SCAN puts rutile above anatase, and hcp Co above bcc.", "In our tests on oxides, the gap in r²SCAN with a U missed measured ones by 0.5 eV on average, and was about as often too wide as too narrow.", "r²SCAN+U+rVV10 can choose the wrong magnetic order, or give one to a crystal that really has none."], "caution": "The crystal's structure or ground state is in some doubt; see the notes after the results.", "structure": {"cell": {"a": 2.978, "c": 13.428}, "sites": [["Cr", "3a", 0, 0, 0], ["O", "3a", 0, 0, 0.4051], ["O", "3a", 0, 0, 0.5892], ["H", "3a", 0, 0, 0.5107]], "relaxed_in": "r²SCAN+U+rVV10 (U = 1 eV on Cr)", "starting_structure": "a measured one, of the deuterated compound, from the Crystallography Open Database"}, "values": {"is_altermagnet": false, "largest_spin_moment_within_a_sphere_μB": 2.42}, "ground_state": {"method": "r²SCAN+U+rVV10", "program": "dft", "energy_above_hull_meV_per_atom": 20, "magnetic_order": "antiferromagnetic"}, "notes_on_the_results": {"notes": ["In the calculated order, spins are opposed in 2/3 of the Cr–Cr pairs at 2.98 Å. The real crystal's pattern can be another.", "It isn't an altermagnet, since a translation takes one spin's atoms to the other's, which makes the two spins' bands the same at every k-point. None of the orders that were searched is one.", "The remaining notes are on the crystal's structure and ground state.", "The crystal lies 20 meV per atom above another structure of this formula, a measured one (COD 1008756) in space group Pmn2_1.", "In its magnetic order, a distortion strains the crystal by up to 0.6%, which is averaged out in the structure that is given."]}}